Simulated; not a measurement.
{"formula": "SrLaAuTe3", "space_group": "Pnma", "property": "orbital make-up of the electronic states", "method": {"name": "r²SCAN+rVV10, with Löwdin's projections of the states", "program": "our DFT code", "known_error": "In our tests on 61 crystals, our DFT code and VASP agreed within 0.05 eV on a centre and 1 point on a share nine times in ten, but another choice of orbitals often changes a share by 10 to 60% of itself, and typically moves a centre by 0.1 eV, or by 0.3 for an early metal's d and 0.7 for a metal's p."}, "notes": ["Our DFT code projects the states on free atoms' orbitals, made orthogonal by Löwdin's method, and our own script averages over energy, so counts and shares are approximate.", "A shell's centre is the mean energy of the middle 80% of its filled states, over all its element's atoms, and its marks are the means around their 10% and 90% points. Its count includes its share of the bonds, so a formally empty shell has one too.", "Energies are from the valence-band top, and states are counted down to −12 eV, or −17 for La 5d, Te 5s and Te 5p. A shell may have gaps between its marks, so its centre is a mean and needn't be a level. Weight in a distant band can pull a mark far out, and the centre too.", "The shares of the highest filled and the lowest empty state are means over any states that are degenerate with them. Those within 0.3 eV can differ, since a flatter band nearby can outweigh that state.", "The rest of the states lies in shells that aren't named, such as most elements' outer s, or in no orbital, as between the atoms. Most metals' empty p shells aren't projected on, so their neighbours' counts and shares take in part of that weight.", "The empty d shell of Sr is projected on for the shares, and not for the counts.", "The d shells of Sr and La are wide enough to take in part of the neighbours' states, so their weight in the filled states can be too high.", "The f shell of La is empty in the free atom, so its count is mixed in from other states, and its weight in the filled states depends much on the projection.", "r²SCAN puts the empty f levels of La too low, so their share of the lowest empty states can be too high.", "These states are calculated without spin–orbit coupling, which would split Au 5d and Te 5p.", "The remaining notes are on the crystal's structure and ground state.", "Without spin–orbit coupling, a narrow gap in r²SCAN+rVV10 of a compound of Sb, Te, Hg or Tl can be too wide as well as too narrow.", "With spin–orbit coupling a gap in r²SCAN+rVV10 is usually too narrow, so it needn't be nearer the real one than the gap without."], "caution": "The crystal's structure or ground state is in some doubt; see the notes after the results.", "values": {"filled_shells": {"La 5d": {"electrons_per_atom": 1.9, "centre_eV": null, "lower_mark_eV": null, "upper_mark_eV": -0.9}, "La 4f": {"electrons_per_atom": 0.2, "centre_eV": -1.43, "lower_mark_eV": -4.3, "upper_mark_eV": -0.4}, "Au 5d": {"electrons_per_atom": 9.7, "centre_eV": -4.31, "lower_mark_eV": -5.3, "upper_mark_eV": -2.4}, "Te 5s": {"electrons_per_atom": 1.8, "centre_eV": -10.81, "lower_mark_eV": -11.5, "upper_mark_eV": -8.5}, "Te 5p": {"electrons_per_atom": 4.7, "centre_eV": -2.21, "lower_mark_eV": -4.7, "upper_mark_eV": -0.7}}, "shares_within_0.3_eV_of_the_valence_band_top_percent": {"Te 5p": 73, "Au 5d": 10, "La 5d": 6, "Sr 4d": 4, "La 4f": 3, "the rest": 4}, "shares_within_0.3_eV_of_the_conduction_band_bottom_percent": {"La 5d": 43, "Te 5p": 16, "Sr 4d": 15, "La 4f": 7, "Au 5d": 4, "Te 5s": 1, "the rest": 14}, "shares_of_the_highest_filled_state_percent": {"Te 5p": 69, "Au 5d": 15, "La 5d": 7, "La 4f": 4, "Sr 4d": 3, "the rest": 3}, "shares_of_the_lowest_empty_state_percent": {"La 5d": 37, "Sr 4d": 24, "Te 5p": 15, "Au 5d": 6, "La 4f": 6, "Te 5s": 1, "the rest": 12}}, "structure": {"cell": {"a": 13.075, "b": 4.572, "c": 12.569}, "sites": [["Sr", "4c", 0.2022, 0.25, 0.024], ["La", "4c", 0.0229, 0.25, 0.3198], ["Au", "4c", 0.2928, 0.25, 0.7604], ["Te", "4c", 0.1122, 0.25, 0.5623], ["Te", "4c", 0.3001, 0.25, 0.3194], ["Te", "4c", 0.4604, 0.25, 0.6327]], "relaxed_in": "r²SCAN+rVV10", "starting_structure": "a calculated one from the Open Quantum Materials Database"}, "ground_state": {"method": "r²SCAN+rVV10", "program": "our DFT code", "energy_above_hull_meV_per_atom": 45, "magnetic_order": "none"}, "notes_on_the_results": {"notes": ["Part of La 5d lies far down, among the s bands, which pull its lower mark down to −8.8 eV, and can pull its centre too, which comes out at −2.78 eV, so neither is given as a value.", "The remaining notes are on the crystal's structure and ground state.", "The ground state's band edges weren't searched for again with spin–orbit coupling, so its gap with that may be too wide."]}, "run_times": {"this_property": ["Our DFT code, r²SCAN+rVV10 single point with density of states, 2 runs (24 atoms, 54 k-points, 300-point k-mesh for the density of states): 2.9 to 3.2 min each on 16 vCPUs (Intel Xeon).", "Of these, the runs added for the analysis of the shells (methods run: r²SCAN+rVV10) used 46 vCPU-minutes.", "Of these, the runs added for the analysis of the band edges (methods run: r²SCAN+rVV10) used 51 vCPU-minutes.", "A calculation may also rest on runs that weren't added for it."]}}